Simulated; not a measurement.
{"formula": "Sc2CuAl3", "space_group": "R-3m", "property": "electric field gradients and quadrupole couplings", "method": {"name": "r²SCAN", "program": "dft", "known_error": "In our tests on 74 crystals, 83 quadrupole couplings of various elements lay typically 10% from the measured ones, and within 25% four times in five, though small ones can be far off."}, "notes": ["The gradients are for atoms at rest. Vzz is the tensor's principal value of largest size. A coupling is the size of eQVzz/h, for the isotope's tabulated quadrupole moment Q (Stone, IAEA, INDC(NDS)-0833, 2021)."], "caution": "Some of these results are doubtful; see the notes after them.", "structure": {"cell": {"a": 5.329, "c": 12.47}, "sites": [["Sc", "6c", 0, 0, 0.3754], ["Cu", "3a", 0, 0, 0], ["Al", "9d", 0.5, 0, 0.5]], "relaxed_in": "r²SCAN", "starting_structure": "a calculated one, made by putting other elements into a structure from the Materials Project or the Crystallography Open Database and relaxing it with the learned potential PET-OMat"}, "values": {"sites": {"Sc": {"Vzz_1e21_V_per_m2": 0.47, "asymmetry": 0.0, "isotope": "45Sc", "quadrupole_coupling_size_MHz": 2.5, "highest_NQR_line_MHz": 0.536}, "Cu": {"Vzz_1e21_V_per_m2": 1.54, "asymmetry": 0.0, "Vzz_axis": "along c", "isotope": "63Cu", "quadrupole_coupling_size_MHz": 8.2, "highest_NQR_line_MHz": 4.1}, "Al": {"Vzz_1e21_V_per_m2": 0.87, "asymmetry": 0.63, "isotope": "27Al", "quadrupole_coupling_size_MHz": 3.09, "highest_NQR_line_MHz": 0.868}}}, "ground_state": {"method": "r²SCAN", "program": "dft", "energy_above_hull_meV_per_atom": 0, "magnetic_order": "none", "kind_of_order_is_decided_in_this_method": false}, "notes_on_the_results": {"notes": ["By Löwdin's projections, Cu's d orbitals hold 9.69 electrons, and dxy + dx²−y² − (dxz + dyz)/2 − dz² is +0.02, with z along the axis of Vzz. These counts move charge from anions to cations, so they compare only between sites with like neighbours, and to about 0.03 electron. A positive imbalance makes Vzz more positive, but uneven p orbitals, which aren't counted, often outweigh it.", "At Sc and Al, a coarser mesh of k-points may change the gradient by up to a quarter, or by 0.04 × 10²¹ V/m² where it is small.", "The remaining notes are on the crystal's structure and ground state.", "The magnetic order is undecided, since the lowest states are too close to rank with confidence."]}, "run_times": {"this_property": ["r²SCAN single point with electric field gradients (6 atoms, 16×16×16 k-mesh): 10 s on 16 vCPUs (AMD EPYC).", "r²SCAN single point with electric field gradients (6 atoms, 12×12×12 k-mesh): 13 s on 4 vCPUs (AMD EPYC).", "r²SCAN single point (6 atoms, 1,024 k-points): 14 s on 4 vCPUs (AMD EPYC).", "Together these used 4.5 vCPU-minutes."]}}